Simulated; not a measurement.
{"subject": "Segregation of V to the coincidence interface of Ru(0001) with Ti-terminated TiN(111)", "series": ["Guests at the coincidence interface of Ru(0001) with Ti-terminated TiN(111), in which the guest changes", "V at the interfaces of Ru (hcp), in which the other material or the faces that meet changes"], "method": "Plane-wave PAW r²SCAN, at a cutoff of 510 eV, with no spin–orbit coupling, zero-point energy or entropy. The periodic cell has 187 sites and one guest for every 1.01 nm² of the interface, 10.8 Å from its images. Its size is fixed, and its second interface, whose atoms are held, is 12.9 Å away across the Ru. The learned potential PET-MAD proposed forms at the interface from 27 starts. r²SCAN relaxed 7 of those forms, mostly the likeliest to be lowest. The perfect crystal, in a cell of 96 sites, was searched likewise. The starts had the guest both on sites and in holes, and an atom that it replaces goes to the perfect crystal. A guest beside a vacancy wasn't tried, and a large one may lie lower there. Nor was it tried on the sites of the TiN or inside that, where it may lie lower. Relaxations ran to 0.015 eV/Å, looser than the program's default, on 4 k-points with a Gaussian smearing of 0.25 eV. Each energy is a single point on 25 k-points, at a smearing of 0.15 eV, with a search for lower electronic states, extrapolated to no smearing. In those the program solves a few k-points and interpolates to the rest, which isn't its default, and the search's trials take a coarser mesh. The other cells' meshes are about as dense. The other methods are such single points on r²SCAN's lowest structures, scaled to their own volume of Ru: PBEsol (480 eV, lengths × 0.9954) and RPBE (480 eV, lengths × 1.0116). Neighbours are an element's atoms up to 1.25 times as far as its nearest. A segregation energy is a form's energy less that of the guest's lowest form in the perfect crystal, so a negative one means that the interface binds it. Whether the guest would dissolve or precipitate isn't tested.", "known_errors": "In our tests on 6 cases at interfaces, twice the area moved the lowest segregation energy by 0.04 eV on average (8% of the mean size, and at most 0.11 eV), and the change in the work of separation by 0.07 eV on average (8% of the mean size, and at most 0.18 eV). Harder searches on other potentials found a form over 0.05 eV lower, in the bulk or at the interface, in none of 20 random cases, and on the faces in 4 of 20. None of those tests had a compound wire or SiO2. ", "lab_check": "Too few measurements could be compared to pass or fail our segregation energies at interfaces. Against the only one, a loosely measured enthalpy at Al's interface with Al₂O₃, r²SCAN bound the guest too weakly, by 57% of the measured size.", "clean_interface": {"method": "r²SCAN", "surface_cells_of_wire_and_partner": [16, 13], "angle_between_their_shortest_lattice_vectors_deg": 13.9, "wire_strain_percent": 0, "partner_principal_strains_percent": [0.3, 0.3], "wire_thickness_A": 12.9, "partner_thickness_A": 9.5, "wire_atoms_in_a_full_layer": 16, "wire_atoms_added_at_the_interface": 0, "wires_outer_layers": [{"atoms": 16, "spacing_from_the_partners_first_layer_A": 2.24}], "pairs_across_the_interface": {"Ru-N": {"shortest_A": 3.45}, "Ru-Ti": {"shortest_A": 2.41, "within_3.67_A": {"pairs_per_nm2": 53.3, "mean_A": 2.99}}}, "work_of_separation_J_m2": 5.19, "work_of_parting_one_layer_within_the_wire_J_m2": 4.95, "found_by": "learned potentials' searches over translations and the number of the wire's atoms, with the lowest forms relaxed in r²SCAN. The orientation and termination were chosen, and the interface was kept sharp."}, "in_the_perfect_crystal": [{"form": "in place of Ru", "r²SCAN": {"site_without_the_guest": {"neighbours": "12 Ru at a mean 2.67 Å", "Voronoi_volume_A3": 13.5}, "guest_to_neighbours_A": {"Ru": [2.63, 2.63, 2.63, 2.63, 2.63, 2.63, 2.7, 2.7, 2.7, 2.7, 2.7, 2.71]}, "guest_Voronoi_volume_A3": 13.4, "largest_move_of_the_host_A": 0.01, "guest_Bader_charge_e": 1.17, "guest_Hirshfeld_moment_muB": 0.0}, "PBEsol": {"guest_Hirshfeld_moment_muB": 0.0}, "RPBE": {"guest_Hirshfeld_moment_muB": 0.0}}], "at_the_interface": [{"form": "in place of Ru, 3.2 Å from the plane", "such_places_per_nm2": 2.96, "r²SCAN": {"site_without_the_guest": {"neighbours": "12 Ru at a mean 2.67 Å", "Voronoi_volume_A3": 13.5}, "guest_to_neighbours_A": {"Ru": [2.56, 2.63, 2.65, 2.65, 2.67, 2.67, 2.68, 2.69, 2.69, 2.69, 2.72, 2.72]}, "guest_Voronoi_volume_A3": 13.4, "largest_move_of_the_host_A": 0.05, "guest_Bader_charge_e": 1.18, "guest_Hirshfeld_moment_muB": 0.0, "segregation_energy_eV": -0.12}, "PBEsol": {"guest_Hirshfeld_moment_muB": 0.0}, "RPBE": {"guest_Hirshfeld_moment_muB": 0.0}}, {"form": "in place of Ru, 3.2 Å from the plane", "such_places_per_nm2": 0.99, "r²SCAN": {"site_without_the_guest": {"neighbours": "12 Ru at a mean 2.67 Å", "Voronoi_volume_A3": 13.5}, "guest_to_neighbours_A": {"Ru": [2.59, 2.59, 2.59, 2.69, 2.69, 2.69, 2.69, 2.69, 2.69, 2.69, 2.69, 2.69]}, "guest_Voronoi_volume_A3": 13.4, "largest_move_of_the_host_A": 0.02, "guest_Bader_charge_e": 1.17, "guest_Hirshfeld_moment_muB": 0.0, "segregation_energy_eV": -0.1}}, {"form": "in place of Ru, 3.2 Å from the plane", "such_places_per_nm2": 2.96, "r²SCAN": {"site_without_the_guest": {"neighbours": "12 Ru at a mean 2.67 Å", "Voronoi_volume_A3": 13.5}, "guest_to_neighbours_A": {"Ru": [2.6, 2.6, 2.63, 2.65, 2.65, 2.68, 2.69, 2.69, 2.7, 2.7, 2.7, 2.71]}, "guest_Voronoi_volume_A3": 13.4, "largest_move_of_the_host_A": 0.03, "guest_Bader_charge_e": 1.18, "guest_Hirshfeld_moment_muB": 0.0, "segregation_energy_eV": -0.1}}, {"form": "in place of Ru, 3.3 Å from the plane (the tightest site)", "such_places_per_nm2": 2.96, "r²SCAN": {"site_without_the_guest": {"neighbours": "12 Ru at a mean 2.66 Å", "Voronoi_volume_A3": 13.3}, "guest_to_neighbours_A": {"Ru": [2.52, 2.6, 2.6, 2.61, 2.62, 2.65, 2.68, 2.69, 2.71, 2.71, 2.72, 2.72]}, "guest_Voronoi_volume_A3": 13.2, "largest_move_of_the_host_A": 0.09, "guest_Bader_charge_e": 1.17, "guest_Hirshfeld_moment_muB": 0.0, "segregation_energy_eV": -0.07}}, {"form": "in place of Ru, 3.2 Å from the plane", "such_places_per_nm2": 2.96, "r²SCAN": {"site_without_the_guest": {"neighbours": "12 Ru at a mean 2.67 Å", "Voronoi_volume_A3": 13.5}, "guest_to_neighbours_A": {"Ru": [2.58, 2.6, 2.63, 2.64, 2.67, 2.67, 2.67, 2.68, 2.7, 2.71, 2.71, 2.72]}, "guest_Voronoi_volume_A3": 13.4, "largest_move_of_the_host_A": 0.04, "guest_Bader_charge_e": 1.17, "guest_Hirshfeld_moment_muB": 0.0, "segregation_energy_eV": -0.01}}, {"form": "in place of Ru, 3.3 Å from the plane", "such_places_per_nm2": 2.96, "r²SCAN": {"site_without_the_guest": {"neighbours": "12 Ru at a mean 2.67 Å", "Voronoi_volume_A3": 13.4}, "guest_to_neighbours_A": {"Ru": [2.52, 2.6, 2.61, 2.62, 2.63, 2.66, 2.68, 2.68, 2.69, 2.7, 2.72, 2.74]}, "guest_Voronoi_volume_A3": 13.2, "largest_move_of_the_host_A": 0.07, "guest_Bader_charge_e": 1.17, "guest_Hirshfeld_moment_muB": 0.0, "segregation_energy_eV": -0.01}}, {"form": "in place of Ru, 1.1 Å from the plane (the roomiest site)", "such_places_per_nm2": 2.96, "r²SCAN": {"site_without_the_guest": {"neighbours": "2 Ti at a mean 2.71 Å, 9 Ru at a mean 2.69 Å and 3 N at a mean 3.95 Å", "Voronoi_volume_A3": 14.3}, "guest_to_neighbours_A": {"Ru": [2.48, 2.56, 2.58, 2.6, 2.65, 2.71, 2.72, 2.77, 2.8], "Ti": [2.71, 2.94, 3.34]}, "guest_Voronoi_volume_A3": 14.2, "largest_move_of_the_host_A": 0.04, "guest_Bader_charge_e": 0.88, "guest_Hirshfeld_moment_muB": 0.0, "segregation_energy_eV": 0.29}}], "lowest_form": {"segregation_energy_eV": {"r²SCAN": -0.12, "PBEsol": -0.13, "RPBE": -0.12}, "agreement": "The methods agree on the sign. In r²SCAN, PBEsol and RPBE the interface binds the guest. They span 0.01 eV, or 8% of the largest."}, "cohesion": {"method": "The cell is parted between its two materials by 13 Å of vacuum, with a dipole correction, and relaxed. The change in the work of separation is the guest's energy on the faces less that in its lowest form at the interface (Rice and Wang's measure), so a positive one strengthens it and a negative one embrittles it. This is ideal brittle parting, with no plasticity, and it matters only as far as the guest gathers there. r²SCAN relaxed 3 of the potential's forms on the faces. The two materials stay joined at the cell's second interface.", "lab_check": "This sort missed its lab check, of the sign of a guest's effect on adhesion. With the guest in the lowest form that counted on either face, r²SCAN (in some cases r²SCAN+rVV10) had the right sign in 12 of 13 cases where it lowers a measured adhesion, and in 6 of 11 where it raises one (3 of 11 before we found values on oxides' faces unsound, and stopped counting them). With the guest kept on the wire's face those were 9 of 13 and 9 of 11. Most of the measurements are loose, and a bare face can be far more reactive than a real one.", "doubts": ["Some of these results are doubtful; see the notes after them."], "with_the_guest_on_the_face_of_the_wire": {"form": "in place of Ru, 2.0 Å beneath the outermost plane of the face of Ru", "r²SCAN": {"site_without_the_guest": {"neighbours": "12 Ru at a mean 2.66 Å", "Voronoi_volume_A3": 13.2}, "guest_to_neighbours_A": {"Ru": [2.5, 2.5, 2.5, 2.68, 2.69, 2.69, 2.7, 2.7, 2.7, 2.7, 2.7, 2.7]}, "guest_Voronoi_volume_A3": 13.1, "largest_move_of_the_host_A": 0.04, "guest_Bader_charge_e": 1.21, "guest_Hirshfeld_moment_muB": 0.0, "change_in_work_function_eV": -0.06, "segregation_energy_eV": -0.59}, "PBEsol": {"guest_Hirshfeld_moment_muB": 0.0}, "RPBE": {"guest_Hirshfeld_moment_muB": 0.0}, "change_in_work_of_separation_eV_per_guest": {"r²SCAN": -0.46, "PBEsol": -0.4, "RPBE": -0.41}, "at_this_coverage": {"r²SCAN": {"J_m2": -0.07, "percent_of_the_clean_work": -1.4}}, "agreement": "The methods agree on the sign. In r²SCAN, PBEsol and RPBE it lowers the work of separation of the interface. They span 0.06 eV, or 13% of the largest."}, "with_the_guest_on_the_face_of_the_other_material": {"form": "added, 2.0 Å beyond the outermost plane of the face of TiN", "r²SCAN": {"guest_to_neighbours_A": {"Ti": [2.64, 2.64, 2.64], "N": [3.61, 3.61, 3.61]}, "largest_move_of_the_host_A": 0.06, "guest_Bader_charge_e": -0.39, "guest_Hirshfeld_moment_muB": 3.17, "change_in_work_function_eV": -0.62, "segregation_energy_eV": 1.39}, "PBEsol": {"guest_Hirshfeld_moment_muB": 2.77}, "RPBE": {"guest_Hirshfeld_moment_muB": 2.92}, "change_in_work_of_separation_eV_per_guest": {"r²SCAN": 1.51, "PBEsol": 2.1, "RPBE": 1.69}, "at_this_coverage": {"r²SCAN": {"J_m2": 0.24, "percent_of_the_clean_work": 4.6}}, "agreement": "The methods agree on the sign. In r²SCAN, PBEsol and RPBE it raises the work of this parting, which isn't the easiest. They span 0.59 eV, or 28% of the largest."}, "notes_on_the_results": {"doubts": ["In r²SCAN, PBEsol and RPBE, on the faces, the cell without the guest is magnetic, and the guest can change its moments.", "The clean Ru parts more easily within itself, so this isn't where the joint would break, and its own atoms may also gain by staying on the other face."]}}, "structure": {"about": "The lowest form at the interface, relaxed in r²SCAN, in Å, from the guest outwards. The interface is normal to z.", "cell": [[10.817, 0.0, 0.0], [-5.409, 9.368, 0.0], [5.409, -3.123, 22.366]], "atoms": "V 0.00 0.00 0.00; Ru 1.23 0.81 2.09; Ru 0.03 -1.53 -2.14; Ru -1.32 0.80 -2.14; Ru 0.00 -1.58 2.13; Ru 1.36 0.79 -2.16; Ru -2.67 0.01 -0.02; Ru -1.40 0.87 2.12; Ru -1.33 -2.33 -0.04; Ru 2.69 0.03 -0.04; Ru 1.38 -2.31 -0.01; Ru 1.34 2.36 -0.09; Ru -1.33 2.38 -0.05; Ru 2.69 -1.49 2.13; Ru -2.68 -1.56 2.11; Ru -2.66 -1.53 -2.15; Ru 2.72 -1.53 -2.15; Ru -0.01 3.22 2.01; Ru 0.01 3.15 -2.17; Ru 0.02 0.03 -4.30; Ti -0.66 -0.19 4.30; Ru 2.67 3.10 2.00; Ru -1.31 -3.87 -2.16; Ru -4.05 0.81 2.09; Ru 1.38 -3.87 -2.15; Ru -4.03 0.81 -2.15; Ru 4.05 0.82 2.10; Ru -4.02 -2.31 -0.06; Ru 1.42 -3.87 2.12; Ru -2.67 3.18 2.09; Ru 0.05 -4.66 -0.04; Ru 4.07 -2.28 -0.04; Ru -2.69 3.16 -2.15; Ru -4.03 2.37 -0.03; Ru 4.07 0.80 -2.15; Ru -1.31 -3.99 2.10; Ru 2.73 3.14 -2.18; Ti 2.27 0.56 4.30; Ti 0.16 2.63 4.34; Ru -1.32 -2.31 -4.33; Ru -2.68 0.03 -4.33; Ru 1.37 2.36 -4.30; Ti 1.39 -2.31 4.33; Ru 1.38 -2.31 -4.33; Ru -1.34 2.38 -4.32; Ru 2.73 0.02 -4.33; Ru 2.75 -4.63 -0.04; Ru -5.40 0.04 -0.03; Ti -1.53 -2.98 4.32; Ti -2.78 1.98 4.35; N 1.00 -0.63 5.49; Ti -3.62 -0.85 4.36; N -1.11 1.51 5.50; N -1.95 -1.32 5.51; Ru 4.16 -3.79 2.10; Ru 4.07 -3.85 -2.16; Ru 5.43 -1.52 -2.15; Ru 5.50 -1.50 2.10; N 1.85 2.26 5.46; Ti 4.26 -1.59 4.31; Ru -4.02 -2.30 -4.31; Ru -4.04 2.37 -4.32; Ru 4.09 -2.30 -4.32; Ru 0.02 4.73 -4.30; Ti 3.13 3.52 4.33; N 0.12 -3.49 5.49; Ru -5.40 3.08 2.10; Ru -5.38 3.15 -2.15; Ru 1.37 0.81 -6.42; Ru 0.03 -1.52 -6.45; Ru -1.33 0.84 -6.44; Ti 0.58 -5.15 4.31; N 3.91 0.09 5.51; Ti 0.57 1.05 6.70; Ti 5.16 1.29 4.35; N 3.04 -2.82 5.49; N -4.02 0.81 5.54; Ru -5.37 0.03 -4.32; Ru -2.68 4.72 -4.33; Ti -0.28 -1.81 6.70; Ti -2.35 0.34 6.71; Ti 3.43 -4.50 4.32; Ru -2.65 -1.51 -6.44; Ru 0.01 3.17 -6.38; Ru 5.43 -4.63 -0.09; Ru -6.74 2.36 -0.06; Ru 2.74 -1.54 -6.45; Ti 2.65 -1.12 6.70; N -3.21 3.67 5.51; Ti -1.53 3.21 6.70; Ru -4.03 0.81 -6.47; Ru -2.70 3.16 -6.44; Ti 3.47 1.77 6.69; N -0.69 -0.14 7.95; Ti 1.78 -4.00 6.70; Ru 6.79 -3.86 -2.18; Ru 6.85 -3.89 1.99; Ti -1.11 -4.70 6.70; N 2.23 0.57 7.94; Ru -6.72 2.35 -4.32; Ru -5.38 4.70 -4.33; N 5.94 -2.06 5.50; N 0.14 2.73 7.93; N 1.38 -2.31 7.94; Ti -4.45 2.49 6.71; Ti 6.28 -3.72 4.33; Ru -5.35 -1.54 -6.44; Ru -1.32 5.51 -6.42; Ru 0.03 0.06 -8.58; N -1.53 -3.02 7.94; N -2.78 2.01 7.96; Ti 5.56 -0.40 6.71; N -6.08 2.98 5.50; N -3.60 -0.87 7.96; Ti 4.71 -3.28 6.70; Ru 1.32 2.39 -8.47; Ru -5.40 3.13 -6.44; Ru 2.67 0.00 -8.58; Ru 1.38 -2.31 -8.57; Ru -1.26 -2.35 -8.58; N 5.11 -5.00 5.46; Ru -2.65 0.07 -8.60; Ru -1.35 2.48 -8.58; N 3.05 3.46 7.93; N 4.30 -1.60 7.95; Ti 0.98 -0.62 9.18; Ru -8.07 4.69 -0.09; Ru -6.72 0.78 -6.44; Ru -4.04 5.49 -6.45; Ti -1.11 1.53 9.20; Ti -1.94 -1.34 9.19; N 0.54 -5.19 7.95; N 5.13 1.29 7.96; Ti 1.81 2.25 9.18; Ru -3.92 -2.34 -8.58; Ru 0.08 4.76 -8.47; N 3.46 -4.48 7.94; Ru 4.11 -2.32 -8.58; Ru -4.07 2.37 -8.60; Ti 0.12 -3.51 9.19; Ti 3.89 0.08 9.19; Ti 3.05 -2.81 9.18; Ti -4.02 0.81 9.23; Ru -5.35 -0.01 -8.60; Ru -2.67 4.79 -8.58; Ru -8.07 4.71 -4.30; N 0.57 1.07 10.37; Ti 7.62 -2.55 6.69; N -0.27 -1.81 10.40; N 8.02 -4.20 5.46; N -2.34 0.37 10.43; Ti 4.71 2.97 9.20; Ru -8.09 3.13 -6.39; N 2.65 -1.13 10.40; Ru -6.72 5.49 -6.42; N 6.37 -3.76 7.93; Ti 0.99 -0.66 -10.83; Ti -1.11 1.48 -10.80; Ti 6.80 -5.44 6.66; N -1.53 3.23 10.39; Ti 2.21 -5.67 9.19; Ti -1.97 -1.31 -10.79; N 3.45 1.76 10.39; Ti 5.96 -2.08 9.20; Ru -5.40 4.69 -8.58; Ru -6.81 2.29 -8.58; Ti 1.90 2.22 -10.81; N 1.77 -4.00 10.40; Ti -4.03 0.81 -10.80; Ti 3.02 -2.80 -10.83; N -4.49 2.49 10.43; Ti 5.13 -4.97 9.18; Ti -0.36 4.34 -10.81; N 5.57 -0.43 10.43; Ti -3.21 3.65 -10.79; N 4.72 -3.30 10.37; Ti -4.90 -2.05 -10.80; Ru -8.06 4.65 -8.47; Ru -9.41 5.51 -6.38; Ti -6.07 3.00 -10.80; Ti -6.89 0.09 -10.79; Ti 8.03 -4.23 9.18; N 7.64 -2.56 10.39; Ti -5.26 5.88 -10.83; N 6.79 -5.44 10.35; Ti -8.21 5.24 -10.81; N 9.67 -4.71 10.37"}, "run_times": ["relaxations with the learned potential PET-MAD, which propose the guest's sites, 3 runs (96 to 187 atoms): 90 to 141 s each on 16 vCPUs (AMD EPYC, Intel Xeon).", "r²SCAN relaxation, 4 runs (96 to 187 atoms): 80 to 395 s each on 8 vCPUs (AMD EPYC, AMD EPYC 9755).", "r²SCAN relaxation, in which at least one calculation stopped for want of memory: 254 s on 8 vCPUs (AMD EPYC).", "r²SCAN relaxation, 9 runs (97 to 187 atoms): 684 to 1,245 s each on 16 vCPUs (AMD EPYC, AMD EPYC 9755, Intel Xeon 6975P-C, Intel Xeon Platinum 8259CL).", "r²SCAN single point, with a search for lower electronic states, in the DFT code (96 atoms): 664 s on 8 vCPUs (AMD EPYC).", "r²SCAN single point, with a search for lower electronic states, in the DFT code (96 atoms): 354 s on 16 vCPUs (AMD EPYC).", "PBEsol stresses of the perfect crystal, for its lattice, in the DFT code (2 atoms): 13 s on 16 vCPUs (AMD EPYC).", "PBEsol single point, with a search for lower electronic states, in the DFT code, 2 runs (96 atoms): 578 to 634 s each on 8 vCPUs (AMD EPYC, AMD EPYC 9755).", "RPBE stresses of the perfect crystal, for its lattice, in the DFT code (2 atoms): 13 s on 16 vCPUs (AMD EPYC).", "RPBE single point, with a search for lower electronic states, in the DFT code, 2 runs (96 atoms): 588 to 672 s each on 8 vCPUs (AMD EPYC, AMD EPYC 9755).", "r²SCAN single point, with a search for lower electronic states, in the DFT code, 2 runs (187 atoms): 74 to 123 s each on one H200.", "r²SCAN single point, with a search for lower electronic states, in the DFT code, 9 runs (187 to 188 atoms): 50 to 261 s each on one H100.", "r²SCAN single point, with a search for lower electronic states, in the DFT code (187 atoms): 1,063 s on 32 vCPUs (Intel Xeon).", "PBEsol single point, with a search for lower electronic states, in the DFT code, 4 runs (187 to 188 atoms): 45 to 128 s each on one H100.", "PBEsol single point, with a search for lower electronic states, in the DFT code (187 atoms): 73 s on one H200.", "RPBE single point, with a search for lower electronic states, in the DFT code, 5 runs (187 to 188 atoms): 42 to 147 s each on one H100.", "r²SCAN relaxation (187 atoms): 51 s on one H200.", "r²SCAN relaxation, 5 runs (187 to 188 atoms): 43 to 76 s each on one H100."]}